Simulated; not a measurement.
{"formula": "CuGa2O4", "space_group": "Imma", "property": "electronic permittivity and Born charges", "method": {"name": "HSE06 perturbation theory, with the ions held, on the structure from r²SCAN, in its magnetic order and averaged over that order's domains", "program": "dft", "known_error": "In our tests of HSE06 on 15 magnetic insulators, beside four in which it gave no value or didn't finish, the electronic permittivity was typically 6% from the measured one, and no crystal's mean error was much over 10%, except in two compounds of Eu, whose values were 20 and 51% too high."}, "notes": ["The indices and the reflectance, at normal incidence, hold well below the gap and above the vibrations, and the polarisability is by Clausius and Mossotti's relation. A single permittivity is a mean over directions, and the single index and the reflectance follow from the mean electronic permittivity. The principal indices are listed lowest first, and the birefringence is their spread.", "Tensors have x along a and y in the plane of a and b, and a Born tensor is that of the atom at its site's listed position, with a row for each direction of the field. An element's sites are numbered in the structure's order.", "The structure's stability wasn't tested in HSE06.", "The remaining notes are on the crystal's structure and ground state.", "r²SCAN can choose the wrong magnetic order, or give one to a crystal that really has none."], "caution": "Some of these results are doubtful; see the notes after them.", "structure": {"cell": {"a": 5.672, "b": 5.782, "c": 8.718}, "sites": [["Cu", "4c", 0.25, 0.25, 0.25], ["Ga", "4a", 0, 0, 0], ["Ga", "4e", 0, 0.25, 0.6403], ["O", "8h", 0, 0.0148, 0.2329], ["O", "8i", 0.2354, 0.25, 0.9866]], "relaxed_in": "r²SCAN", "starting_structure": "a calculated one from the Materials Project"}, "values": {"electronic_permittivity": 3.98, "refractive_index": 1.99, "principal_refractive_indices": [1.946, 2.013, 2.023], "birefringence": 0.077, "reflectance_below_the_gap": 0.11, "electronic_polarisability_Å3_per_formula_unit": 8.5, "electronic_permittivity_tensor": [[4.05, 0, 0], [0, 4.09, 0], [0, 0, 3.79]], "born_charges_e": [{"site": "Cu", "mean": 2.01, "tensor": [[2.25, 0, 0.16], [0, 2.04, 0], [0.1, 0, 1.75]]}, {"site": "Ga1", "mean": 3.26, "tensor": [[3.01, 0, 0], [0, 3.39, 0.13], [0, -0.17, 3.38]]}, {"site": "Ga2", "mean": 3.1, "tensor": [[3.15, 0, 0], [0, 3.17, 0], [0, 0, 2.99]]}, {"site": "O1", "mean": -2.03, "tensor": [[-1.77, 0, 0], [0, -2.26, 0.28], [0, 0.3, -2.06]]}, {"site": "O2", "mean": -2.16, "tensor": [[-2.44, 0, 0.43], [0, -2.04, 0], [0.42, 0, -2.0]]}]}, "ground_state": {"method": "r²SCAN", "program": "dft", "energy_above_hull_meV_per_atom": 35, "magnetic_order": "antiferromagnetic"}, "notes_on_the_results": {"notes": ["Where the gap without exact exchange is narrow or closed, as it is here, HSE06's electronic permittivity can be far off.", "The remaining notes are on the crystal's structure and ground state.", "Learned potentials relaxed some other structures of this formula and put them higher, and DFT didn't calculate them, so one may still be lower.", "Without a U, the gap in r²SCAN of a compound with moments on an open d shell can be several times too narrow."]}, "run_times": {"this_property": ["HSE06 single point (28 atoms, 30 k-points, spin-polarised): 1.7 min on 16 vCPUs (AMD EPYC).", "HSE06 DFPT permittivity and Born charges with their ground state (28 atoms, 30 k-points, spin-polarised): 31 min on 32 vCPUs (AMD EPYC).", "Together these used 17 vCPU-hours."]}}